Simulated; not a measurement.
{"formula": "LiVO(PO4)", "space_group": "Pnma", "property": "surface energy and band edges", "of": {"face": "(1 0 1)", "terminations": ["O, with half a plane of Li at 0.23 Å and VO2 at 0.82 Å beneath it as cut", "O, with half a plane of Li at 0.23 Å and VO2 at 0.82 Å beneath it as cut"]}, "method": {"name": "r²SCAN+U (U = 1 eV on V) on a slab, with HSE06 for the band edges that are marked so", "program": "dft", "known_error": "Magnets with a gap are untested, and on ten faces of other crystals ionisation energies were on average 0.8 eV too low in r²SCAN and 0.4 eV off in HSE06, and up to 1.7 and 1.1 too low. No slab in those tests had a U."}, "notes": ["The slab was started in the crystal's magnetic order, and no other was tried at the face.", "The band edges are the crystal's own, and leave out the face's states in the gap, which either side may hold.", "The moments are sizes, for each element's outermost atoms, however deep those lie. Each is within a sphere whose radius is about 0.4 of its atom's shortest bond, so a change in that bond at the face changes the value by that alone.", "The cut isn't flat, but goes round some atoms.", "The cut breaks 18.5 Li–O (2.04 to 2.17 Å) and 6.2 V–O (2.04 to 2.28 Å) bonds per nm², for the two new faces together.", "The slab's two sides end in the same planes, but their atoms may lie differently, so its energy and stress are their means, and any pair of numbers has one for each.", "In the slab's middle, the orbitals that have a U started from the crystal's own filling. Near its faces they went on from a thinner slab's, which had started from that too. The free atoms were slightly shaken. The outer ions' other fillings weren't searched, and one may lie lower.", "The slab is bare and stoichiometric. A learned potential (PET-OMat) chose its cut and starting positions, from which r²SCAN+U relaxed it, with its middle held. A reconstruction may have been missed.", "The remaining notes are on the crystal's structure and ground state.", "r²SCAN+U can choose the wrong magnetic order, or give one to a crystal that really has none.", "A U can give moments to a compound with one d electron that really has none, as it does the metal SrVO₃, and VO₂, whose ions really pair."], "caution": "Some of these results are doubtful; see the notes after them.", "values": {"mean_surface_energy_J_per_m2": 0.87, "ionisation_energy_eV": [5.97, 6.02], "electron_affinity_eV": [4.19, 4.24], "ionisation_energy_hse06_eV": [7.09, 7.16], "electron_affinity_hse06_eV": [3.69, 3.75], "filled_surface_states_above_valence_top_eV": 0.39, "empty_surface_states_below_conduction_bottom_eV": 0.33, "mean_tensile_surface_stress_averaged_over_directions_N_per_m": 0.0, "outer_atoms_move_out_from_slab_middle_A": [{"O": 0.02}, {"O": 0.32}], "moment_within_spheres_of_topmost_atoms_μB": [{"V": 0.73}, {"V": 0.7}], "their_moment_within_spheres_in_the_crystal_μB": [{"V": 0.73}, {"V": 0.73}]}, "structure": {"cell": {"a": 7.374, "b": 6.297, "c": 7.215}, "sites": [["Li", "4a", 0, 0, 0], ["V", "4c", 0.1716, 0.25, 0.2792], ["P", "4c", 0.3744, 0.25, 0.8742], ["O", "4c", 0.0467, 0.25, 0.5097], ["O", "4c", 0.2035, 0.25, -0.0012], ["O", "4c", 0.3864, 0.25, 0.3413], ["O", "8d", 0.1286, 0.5555, 0.245]], "relaxed_in": "r²SCAN+U (U = 1 eV on V)", "starting_structure": "a calculated one from the Materials Project", "slab": {"atoms": 96, "thickness_A": 15.5, "surface_cell": {"a": 6.3, "b": 10.32, "gamma": 90.0}}}, "ground_state": {"method": "r²SCAN+U", "program": "dft", "energy_above_hull_meV_per_atom": 0, "magnetic_order": "antiferromagnetic"}, "notes_on_the_results": {"notes": ["In HSE06 the crystal and the slab may have their open shells in different states, so its band edges are less sure."]}, "run_times": {"this_property": ["The learned potential PET-OMat, first guess at the structure, which DFT may not use (32 atoms): 13 s on 4 vCPUs (AMD EPYC).", "The learned potential PET-OMat, screening and relaxations of candidate slabs, 4 runs: from 2.1 min (at most 96 atoms, 1 face) to 14 min (at most 200 atoms, 6 faces) on 16 vCPUs, summing to 34 min.", "r²SCAN+U relaxation in a fixed cell, 9 runs (spin-polarised): from 44 s (32 atoms, 40 k-points, 6 steps) to 4.5 min (96 atoms, 9 k-points, cell with vacuum, 7 steps) on 16 vCPUs (AMD EPYC), summing to 20 min.", "r²SCAN+U single point, 14 runs (spin-polarised): from 18 s (32 atoms, 48 k-points) to 4.6 min (96 atoms, 12 k-points, cell with vacuum) on 16 vCPUs, summing to 16 min.", "r²SCAN+U single point with band energies, 4 runs (spin-polarised): from 14 s (32 atoms, 36 k-points, bands at 1 k-point) to 5.0 min (96 atoms, 12 k-points, bands at 20 k-points, cell with vacuum) on 16 vCPUs, summing to 11 min.", "HSE06 single point with band energies (32 atoms, 36 k-points, bands at 2 k-points, spin-polarised): 96 s on 16 vCPUs (AMD EPYC).", "HSE06 single point, 3 runs (64 atoms, 4 k-points, spin-polarised, cell with vacuum): 31 to 68 min each on 16 vCPUs (AMD EPYC), summing to 2.5 h.", "Together these used 61 vCPU-hours.", "These runs were for 3 cuts of its faces together."]}}